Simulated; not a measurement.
{"formula": "YCo3B2", "space_group": "P6/mmm", "property": "sound speeds, the Debye temperature, and rough estimates of the thermal conductivity", "method": {"name": "Christoffel's equation for sound, starting from the crystal as relaxed in r²SCAN", "program": "VASP 6.6.1", "in_general": "The elastic constants, from strained cells in the ground state's own method, give the speeds and the Debye temperature. Cahill's model gives the conductivity of a glass, and Slack's formula a rough one for the crystal, with no scattering calculated and the anharmonicity guessed from Poisson's ratio. In our test on 51 measured crystals, with r²SCAN's elastic constants, Slack's was typically off by a factor of 2.6, either way. The ground state's own program gives the stresses. Our own scripts fit the elastic constants to them, and apply the published formulas."}, "values": {"longitudinal_sound_speed_of_a_polycrystal_in_km/s": null, "shear_sound_speed_of_a_polycrystal_in_km/s": null, "Debye_mean_of_the_sound_speeds_in_km/s": null, "highest_sound_speed_in_any_direction_in_km/s": null, "lowest_sound_speed_in_any_direction_in_km/s": null, "acoustic_impedance_of_a_polycrystal_in_MRayl": null, "Debye_temperature_from_the_elastic_constants_in_K": null, "least_lattice_thermal_conductivity_at_300_K_by_Cahill's_model_in_W/(m_K)": null, "lattice_thermal_conductivity_at_300_K_by_Slack's_formula_in_W/(m_K)": null}, "structure": {"cell": {"a": 5.032, "c": 2.943}, "sites": [["Y", "1a", 0, 0, 0], ["Co", "3g", 0.5, 0, 0.5], ["B", "2c", "1/3", "2/3", 0]], "relaxed_in": "r²SCAN", "starting_structure": "a measured one from the Crystallography Open Database"}, "notes_on_the_results": {"notes": ["Sound, from the elastic constants by VASP's r²SCAN: not settled. A strained cell lies 0.7 meV per atom lower than it would if its stress were linear in the strain, so the stresses give no reliable elastic constants. That can happen where a strain lets an open shell's orbitals or spins settle into another state, or where the crystal is near an instability."]}, "run_times": {"this_calculation": ["The learned potential PET-OMat, finite-difference Hessian to precondition DFT's relaxation, 7 runs (12 atoms): 11 to 12 s each on 4 vCPUs (AMD EPYC), summing to 80 s.", "VASP, r²SCAN relaxation in a fixed cell for the elastic constants, 7 runs (12 atoms, 1,680 k-points, spin-polarised): from 43 min (2 steps) to 2.7 h (3 steps) on 32 vCPUs, summing to 11 h.", "Together these used 349 vCPU-hours."]}}